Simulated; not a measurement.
{"formula": "AuScSnS3", "space_group": "Cmcm", "property": "refractive index and optical absorption", "method": {"name": "r²SCAN by independent particles, moved to HSE06's gap, without excitons, local fields, phonons or spin–orbit coupling", "program": "dft", "known_error": "In our tests on 54 crystals with direct gaps over 1.2 eV, it missed the refractive index measured below the gap by 3% on average, while Abbe numbers were about a quarter too high, and absorption near the edge was often only half the measured."}, "notes": ["The onsets share the error of HSE06's gap. In our tests on 150 semiconductors to which it gave 1 to 4 eV, HSE06 missed the measured gap by 0.3 eV on average, and was up to about 1 eV too narrow in ionic ones.", "Coordinates of k are in the reciprocal axes of the conventional cell."], "caution": "Some of these results are doubtful; see the notes after them.", "structure": {"cell": {"a": 3.824, "b": 14.033, "c": 10.025}, "sites": [["Au", "4c", 0, 0.3421, 0.25], ["Sc", "4a", 0, 0, 0], ["Sn", "4c", 0, 0.6839, 0.25], ["S", "4c", 0, 0.0511, 0.25], ["S", "8f", 0, 0.3751, 0.0216]], "relaxed_in": "r²SCAN", "starting_structure": "a calculated one from the Open Quantum Materials Database"}, "values": {"refractive_index_at_long_wavelengths": 3.29, "electronic_permittivity": 10.8, "refractive_index_at_589_nm": 4.57, "refractive_index_at_589_nm_by_polarisation": {"along a": 4.39, "along b": 5.39, "along c": 3.89}, "birefringence_at_long_wavelengths": 0.253, "birefringence_at_589_nm": 1.501, "abbe_number": null, "onset_of_direct_absorption_at_1_per_μm_eV": 1.75, "onset_above_band_gap_eV": 0.72, "onset_of_direct_absorption_at_10_per_μm_eV": 1.98, "direct_absorption_at_589_nm_per_μm": 26, "efficiency_of_an_ideal_solar_cell_0.5_μm_thick_by_direct_absorption_percent": 13.8}, "ground_state": {"method": "r²SCAN", "program": "dft", "energy_above_hull_meV_per_atom": 39, "magnetic_order": "none"}, "notes_on_the_results": {"notes": ["Every transition is moved up by 0.46 eV, which makes the least direct gap 1.74 eV, as in HSE06. The band gap in HSE06 is 1.03 eV, and without phonons nothing is absorbed between the two.", "The transition across r²SCAN's least direct gap, at a point near k = (0.33, 1, 0.45), is allowed: its Kane energy 2|p|²/m is 1.96 eV, as a mean over polarisations (2.3 along a, 3.1 along b and 0.45 along c). That is summed over the 2 transitions within about 0.03 eV of the lowest. Another strong transition lies only 0.07 eV higher, and isn't counted.", "The polarisations' onsets lie close together: their spread, from where one reaches 1 per μm to where all do, is 0.07 eV.", "Up to 9 eV, the mean ε₂, smoothed by 0.1 eV, has peaks of 12 at 2.3 eV, 12 at 3.3 eV and 12 at 4.3 eV.", "Light of 589 nm lies above the direct gap, so the index there is the real part of a complex one, which we haven't tested and which can change fast with the wavelength. The mean index doesn't rise from 656 nm to 486, where it is 4.34 and 3.49, so it has no Abbe number.", "Sunlight (AM1.5G) offers 46.9 mA/cm² above the band gap of 1.03 eV, of which a film 500 nm thick on a mirror, with no reflection at its front, absorbs 21.0 by direct transitions. With only the radiative loss of a perfect absorber with that gap, a film's efficiency would be 13.8%. With so indirect a gap a real film also absorbs with a phonon's help, as silicon does, and could be far more efficient.", "Spin–orbit coupling, which is left out, narrows the least direct gap by 0.13 eV, and may move the onsets by as much.", "The remaining notes are on the crystal's structure and ground state.", "The crystal's relaxation began in space group Pnma with 24 atoms in the primitive cell, and ended within 0.03 Å of the higher symmetry of space group Cmcm.", "At its size, the gap in r²SCAN is typically 20 to 40% too narrow, by our tests, and can be under half the real one."]}, "run_times": {"this_property": ["HSE06 single point with band energies (12 atoms, 81 k-points, bands at 8 k-points): 19 s on 16 vCPUs (AMD EPYC).", "r²SCAN single point with independent-particle optics (12 atoms, 144 k-points, 123 bands, k·p interpolation between the k-points): 93 s on 4 vCPUs (Intel Xeon).", "r²SCAN single point with independent-particle optics (12 atoms, 144 k-points, 1 k-point for the optics, 28 empty bands): 32 s on 4 vCPUs (Intel Xeon).", "Together these used 13 vCPU-minutes."]}}